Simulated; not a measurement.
{"formula": "CaCu3Ru4O12", "space_group": "Im-3", "property": "relaxed structure and formation energy", "method": {"name": "r²SCAN", "program": "dft", "known_error": "On oxides and halides in our tests, it missed measured formation enthalpies by 0.07 eV per atom and volumes by 1% on average. Its competing phases and elements may have used any of our builds. Put on one zero, their energies agreed within 0.13 meV per atom in nine of ten, but about one magnetic run in fifty ended in another state."}, "notes": ["A learned potential took the relaxation's first steps, and DFT finished it. No distortion of lower symmetry was looked for, except any that an order of spins or orbitals brings, so the crystal may be unstable against one.", "The hull is built from a list of measured and predicted phases of these elements, in the same method. Most of those were relaxed by a learned potential and then loosely by DFT, which in a few left the potential's cell as it was.", "In our tests the cohesive energies of 22 transition metals missed by 0.4 eV per atom on average, and a compound carries its elements' errors in proportion.", "The states at the Fermi level are averaged over about 0.1 eV.", "The formation energy is relative to fcc Ca, fcc Cu, hcp Ru and O₂ molecules.", "Our list of phases has no other structure of this formula, so none was compared.", "r²SCAN binds monovalent Cu in oxides too weakly against divalent Cu and the metal, by about 0.1 eV for each Cu atom in our test against measurement. So it makes Cu₂O unstable against CuO and Cu, though the real one is stable.", "Without a U, r²SCAN can turn an insulating oxide or halide with moments into a metal.", "The calculation leaves out spin–orbit coupling, which is strong on Ru, and can change or remove the moments, and with them the order and any gap.", "r²SCAN can give a metal moments that are too large, or that the real one lacks, and can choose the wrong order."], "values": {"formation_energy_eV_per_atom": -1.282, "energy_above_hull_meV_per_atom": 5, "cohesive_energy_eV_per_atom": 4.93, "band_gap_eV": 0.0, "states_at_fermi_level_per_eV_per_atom": 0.31, "unenhanced_sommerfeld_coefficient_mJ_per_K2_per_mol_of_atoms": 0.72, "density_g_per_cm3": 6.75, "volume_Å3_per_atom": 10.18, "magnetic_order": "ferrimagnetic", "kind_of_order_is_decided_in_this_method": true, "net_moment_μB_per_formula_unit": 5.0, "dimensions_of_bonding": 3, "is_polar": false, "nearest_neighbours_Å": {"Cu–O": 1.91, "Ru–O": 1.99, "Ca–O": 2.62}, "neighbours": {"Ca": "12 O at 2.62 Å [CaO₁₂ icosahedron]", "Cu": "4 O at 1.91 Å [CuO₄ square, angles 84 to 96°]", "Ru": "6 O at 1.99 Å [RuO₆ octahedron]", "O": "1 Cu at 1.91 Å, 2 Ru at 1.99 Å and 1 Ca at 2.62 Å"}, "shortest_distances_of_other_pairs_Å": {"Ca–Ru": 3.21, "Cu–Ru": 3.21, "Ca–Cu": 3.71, "Cu–Cu": 3.71, "Ru–Ru": 3.71}, "lowest_mixture_of_other_formulas": [{"formula": "RuO2", "space_group": "P4_2/mnm", "share_of_atoms": 0.45, "formation_energy_eV_per_atom": -1.193, "structure_is_from": "the Materials Project"}, {"formula": "CuO", "space_group": "C2/c", "share_of_atoms": 0.3, "formation_energy_eV_per_atom": -0.771, "structure_is_from": "the Materials Project"}, {"formula": "CaRuO3", "space_group": "Pnma", "share_of_atoms": 0.25, "formation_energy_eV_per_atom": -2.075, "structure_is_from": "the Materials Project"}], "energy_above_that_mixture_meV_per_atom": 5}, "measured": ["Measured at an unlisted temperature: a = 7.428 Å (Subramanian and Sleight, Solid State Sciences 4, 347, 2002; COD 1532161). The relaxed volume is 0.7% smaller. In the measured cell, the relaxed fractional coordinates put every atom within 0.03 Å of its measured place.", "Measurements find no magnetic order, at a low temperature, by nuclear magnetic resonance, on a polycrystal (a Pauli paramagnet; Krimmel et al., Physical Review B, 2009).", "The measured Debye temperature is 451 K, from the low-temperature heat capacity, on a polycrystal (Krimmel et al., Physical Review B, 2009).", "The measured Sommerfeld coefficient is 92 mJ/K² per mole of formula units, above 2 K, from the low-temperature heat capacity, on a polycrystal (Krimmel et al., Physical Review B, 2009).", "Measured: Sommerfeld coefficient 4.6 mJ/(K² mol of atoms) (above 2 K, from the low-temperature heat capacity, on a polycrystal).", "Measured: volume 10.25 Å³/atom (diffraction)."], "structure": {"cell": {"a": 7.411}, "sites": [["Ca", "2a", 0, 0, 0], ["Cu", "6b", 0, 0.5, 0.5], ["Ru", "8c", 0.25, 0.25, 0.25], ["O", "24g", 0, 0.1724, 0.3082]], "relaxed_in": "r²SCAN", "before_relaxation": {"source": "a measured one from the Crystallography Open Database", "space_group": "Im-3", "cell": {"a": 7.428}, "sites": [["Ca", "2a", 0, 0, 0], ["Cu", "6b", 0, 0.5, 0.5], ["Ru", "8c", 0.25, 0.25, 0.25], ["O", "24g", 0, 0.1751, 0.3073]]}}, "notes_on_the_results": {"notes": ["Through its 12 O, Ca shares faces with 8 Ru, and edges with 6 Cu. Through its 4 O, Cu shares edges with 2 Ca, and corners with 8 Ru. Through its 6 O, Ru shares faces with 2 Ca, and corners with 6 Cu and 6 Ru (Ru–O–Ru 138°).", "The relaxed crystal is itself among the listed phases, one from the Materials Project, and the Materials Project or the COD lists a sample in its space group."]}, "run_times": {"relaxation_and_ground_state": ["r²SCAN single point (20 atoms, 4×4×4 k-mesh, spin-polarised): 24 s on 4 vCPUs (AMD EPYC).", "r²SCAN single point, 5 runs (20 atoms, 5×5×5 k-mesh, spin-polarised, light settings): 33 s to 2.6 min each on 16 vCPUs (AMD EPYC), summing to 6.8 min.", "r²SCAN single point (40 atoms, 108 k-points, spin-polarised, light settings): 6.4 min on 32 vCPUs (Intel Xeon).", "r²SCAN relaxation, 2 runs (spin-polarised): 15 s (20 atoms, 6×6×6 k-mesh, 5 steps) and 2.2 min (40 atoms, 96 k-points, 6 steps) on 16 vCPUs (AMD EPYC).", "r²SCAN single point, 4 runs (20 atoms, light settings): from 6 s (5×5×5 k-mesh) to 12 s (6×6×6 k-mesh, spin-polarised) on 4 vCPUs (AMD EPYC), summing to 38 s.", "r²SCAN single point, 8 runs (spin-polarised): from 9 s (20 atoms, 5×5×5 k-mesh, light settings) to 3.4 min (40 atoms, 256 k-points) on 16 vCPUs (AMD EPYC), summing to 6.1 min.", "r²SCAN single point, with its SCF unconverged (40 atoms, 108 k-points, spin-polarised, light settings): 9.1 min on 16 vCPUs (AMD EPYC).", "r²SCAN single point with band energies, 2 runs (20 atoms, 8×8×8 k-mesh, spin-polarised): 13 s (bands at 9 k-points) and 17 s (bands at 64 k-points) on 16 vCPUs (AMD EPYC).", "Together these used 10 vCPU-hours."]}}